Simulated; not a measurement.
{"formula": "K3TlBi2Se6", "space_group": "C2/m", "property": "orbital make-up of the electronic states", "method": {"name": "r²SCAN+rVV10, with Löwdin's projections of the states", "program": "our DFT code", "known_error": "In our tests on 61 crystals, our DFT code and VASP agreed within 0.05 eV on a centre and 1 point on a share nine times in ten, but another choice of orbitals often changes a share by 10 to 60% of itself, and typically moves a centre by 0.1 eV, or by 0.3 for an early metal's d and 0.7 for a metal's p."}, "notes": ["Our DFT code projects the states on free atoms' orbitals, made orthogonal by Löwdin's method, and our own script averages over energy, so counts and shares are approximate.", "A shell's centre is the mean energy of the middle 80% of its filled states, over all its element's atoms, and its marks are the means around their 10% and 90% points. Its count includes its share of the bonds, so a formally empty shell has one too.", "Energies are from the valence-band top, and states are counted down to −17 eV. A shell may have gaps between its marks, so its centre is a mean and needn't be a level. Weight in a distant band can pull a mark far out, and the centre too.", "The shares of the highest filled and the lowest empty state are means over any states that are degenerate with them. Those within 0.3 eV can differ, since a flatter band nearby can outweigh that state.", "The rest of the states lies in shells that aren't named, such as most elements' outer s, or in no orbital, as between the atoms. Most metals' empty p shells aren't projected on, so their neighbours' counts and shares take in part of that weight.", "These states are calculated without spin–orbit coupling, which would split Bi 6p, Se 4p and Tl 6p.", "The remaining notes are on the crystal's structure and ground state.", "Without spin–orbit coupling, a narrow gap in r²SCAN+rVV10 of a compound of Sb, Te, Hg or Tl can be too wide as well as too narrow."], "values": {"filled_shells": {"K 3p": {"electrons_per_atom": 6.0, "centre_eV": -13.31, "lower_mark_eV": -13.5, "upper_mark_eV": -13.0}, "Tl 6s": {"electrons_per_atom": 1.2, "centre_eV": -5.64, "lower_mark_eV": -9.5, "upper_mark_eV": -5.4}, "Tl 6p": {"electrons_per_atom": 1.5, "centre_eV": null, "lower_mark_eV": null, "upper_mark_eV": -1.4}, "Bi 6s": {"electrons_per_atom": 2.0, "centre_eV": -9.65, "lower_mark_eV": -12.9, "upper_mark_eV": -2.9}, "Bi 6p": {"electrons_per_atom": 2.2, "centre_eV": null, "lower_mark_eV": null, "upper_mark_eV": -1.8}, "Se 4p": {"electrons_per_atom": 4.8, "centre_eV": -1.5, "lower_mark_eV": -3.8, "upper_mark_eV": -0.3}}, "shares_within_0.3_eV_of_the_valence_band_top_percent": {"Se 4p": 86, "Bi 6s": 11, "the rest": 3}, "shares_within_0.3_eV_of_the_conduction_band_bottom_percent": {"Se 4p": 55, "Tl 6s": 33, "Bi 6p": 2, "the rest": 9}, "shares_of_the_highest_filled_state_percent": {"Se 4p": 87, "Bi 6s": 11, "the rest": 2}, "shares_of_the_lowest_empty_state_percent": {"Se 4p": 51, "Tl 6s": 34, "Bi 6p": 5, "Tl 6p": 1, "the rest": 10}}, "structure": {"cell": {"a": 7.32, "b": 12.682, "c": 8.011, "beta": 107.73}, "sites": [["K", "2a", 0, 0, 0], ["K", "4g", 0, 0.3309, 0], ["Tl", "2d", 0, 0.5, 0.5], ["Bi", "4h", 0, 0.1664, 0.5], ["Se", "4i", 0.2455, 0, 0.713], ["Se", "8j", 0.2336, 0.337, 0.7123]], "relaxed_in": "r²SCAN+rVV10", "starting_structure": "a calculated one from the Alexandria database"}, "ground_state": {"method": "r²SCAN+rVV10", "program": "our DFT code", "energy_above_hull_meV_per_atom": 35, "magnetic_order": "none"}, "notes_on_the_results": {"notes": ["Part of Tl 6p lies far down, among the s bands, which pull its lower mark down to −12.6 eV, and can pull its centre too, which comes out at −5.10 eV, so neither is given as a value.", "Part of Bi 6p lies far down, among the s bands, which pull its lower mark down to −9.8 eV, and can pull its centre too, which comes out at −3.34 eV, so neither is given as a value.", "The highest energy at which K 3p holds most of the states is −13.05 eV, with no empty range between that and the next filled states."]}, "run_times": {"this_property": ["Our DFT code, r²SCAN+rVV10 single point with density of states (12 atoms, 4×4×4 k-mesh, 648-point k-mesh for the density of states): 26 s on 16 vCPUs (AMD EPYC)."]}}